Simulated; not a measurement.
{"formula": "Ag2TiV2Te6", "space_group": "C2/m", "property": "band gap", "method": {"name": "HSE06, without phonons or spin–orbit coupling", "program": "dft", "known_error": "In our tests HSE06 left no gap in two magnets that are measured to have one of about 1 eV or more."}, "notes": ["The calculation keeps the crystal's symmetry, so it could miss a gap that needs orbitals or charges to order, or atoms to pair.", "The remaining notes are on the crystal's structure and ground state.", "r²SCAN+rVV10 can give a metal moments that are too large, or that the real one lacks, and can choose the wrong order."], "caution": "The crystal's structure or ground state is in some doubt; see the notes after the results.", "structure": {"cell": {"a": 6.708, "b": 11.536, "c": 7.576, "beta": 106.02}, "sites": [["Ag", "4g", 0, 0.1821, 0], ["Ti", "2c", 0, 0, 0.5], ["V", "4h", 0, 0.3522, 0.5], ["Te", "4i", 0.2541, 0, 0.2573], ["Te", "8j", 0.23, 0.1717, 0.7181]], "relaxed_in": "r²SCAN+rVV10", "starting_structure": "a calculated one from the Alexandria database"}, "values": {"band_gap_eV": 0.0}, "ground_state": {"method": "r²SCAN+rVV10", "program": "dft", "energy_above_hull_meV_per_atom": 106, "band_gap_eV": 0.0, "band_gap_with_spin_orbit_eV": 0.0, "magnetic_order": "ferromagnetic", "kind_of_order_is_decided_in_this_method": false}, "notes_on_the_results": {"notes": ["Neither spin has a gap at the Fermi level in HSE06.", "The remaining notes are on the crystal's structure and ground state.", "The magnetic order is undecided, since the lowest states are too close to rank with confidence."]}, "run_times": {"this_property": ["HSE06 single point with band energies (11 atoms, 63 k-points, bands at 10 k-points, spin-polarised): 4.2 min on 16 vCPUs (Intel Xeon).", "HSE06 single point with band energies (11 atoms, 63 k-points, bands at 10 k-points, spin-polarised): 2.5 min on 32 vCPUs (Intel Xeon).", "PBEsol+U single point, 2 runs (11 atoms, 12 k-points, spin-polarised): 7 to 20 s each on 4 vCPUs (Intel Xeon).", "PBEsol+U search for the lowest filling of the orbitals (11 atoms, 12 k-points, spin-polarised, light settings): 95 s on 4 vCPUs (Intel Xeon).", "Together these used 2.6 vCPU-hours."]}}